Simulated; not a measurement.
{"film": "amorphous In–Ga–Zn oxide (In:Ga:Zn = 4:1:1)", "defect": "one H in an oxygen vacancy", "series": "Single H atoms in oxygen vacancies in amorphous In–Ga–Zn oxide (In:Ga:Zn = 4:1:1), from site to site", "method": "Plane-wave PAW DFT in our DFT code, at the one k-point (¼, ¼, ¼) and at the film's own fixed lattice. r²SCAN found the structures, with the middle of a smooth cutoff at 330 eV in the searches and then at 540 eV. HSE06, DD-PBE0 and HISS are single points at those structures, at 510 eV. DD-PBE0 has 1/ε∞ = 0.257 of exact exchange, by the film's calculated ε∞, and HISS is a double range-separated hybrid. An even number of electrons was relaxed without spin, and then tested for a lower magnetic state in r²SCAN, but in the hybrids only at saddles with a narrow gap. \"HSE06, relaxed\" is no single point, but has each structure converged again in HSE06. At each charge DFT relaxed starting structures about the site, and for a full shell that stayed there a learned potential proposed more. The lowest form at the site was taken, which needn't be the lowest in the cell. Where hops were searched, it then settled, step by step, into any lower minimum that it reaches with its electrons kept, either over less than 0.2 eV or, if that minimum is no hop away, by a way no higher than its lowest hop. Values are for the settled form unless they say otherwise. Only forms with the H on metal were searched, and a hydroxyl beside trapped electrons may lie lower. Further electrons count as the defect's if a metal within 4.2 Å of the H has a good share of them, so their trap may be a new bond beside it. Some starts at −1 moved metals or an O by 1 to 3 Å to make room for one, and how fast such a form arises is unknown. The learned potential followed up only the first round of those starts, and only where that gave a new or lower form. A formation energy has the Fermi level at the conduction edge, counts O from ½O₂ and H from ½H₂ at rest, and has Kumagai and Oba's correction for a charge's images. A level (q/q′) is the Fermi level at which those charges tie. Levels are counted from the same method's conduction edge in the perfect cell, with its atoms at rest, so a negative one is in the gap and a positive one in the band. That edge is at Γ, from a 2×2×2 mesh. Electrons that spread over more than a quarter of the atoms are the band's, and give no value. Atoms' shares and charges, lengths and harmonic wavenumbers are r²SCAN's. A free energy adds the ideal gas and three modes for each atom that comes or goes, and no other change in the film's vibrations or edges. To see whether the glass itself had relaxed, each full shell's form was undone, with any missing O put back in the best of up to 25 holes. A form one hop away wasn't, and may include such a gain. It's the end of one of the lowest few hops, and others may end lower. In, Ga and Zn count as bonded to O within 2.65, 2.35 and 2.5 Å, and to H within 2.45, 2.2 and 2.25. A bond to O is broken or made if it passes that by 0.15 Å on both sides. Coordinates are in Å from the O, the vacant site, the H or the middle of two H.", "film's_making": "The film is modelled by 7 cubic, periodic and stoichiometric cells of 174 atoms, with no surface and no hydrogen of their own. A learned potential cooled each from a melt, at 10 K/ps from 1,900 to 700 K, at no pressure. 1 more of this film's cells was dropped for beginning to crystallise. r²SCAN relaxed the cells to zero pressure, though a cube keeps a shear stress of about 1 GPa, and aged them: it put a vacancy (neutral, and +2) or a proton at each O, or a hydride beside each metal atom, relaxed, undid that and relaxed again, and kept any form that was over 0.04 eV lower with no O–O or metal–metal bond. A wider search can still find lower ones. A sputtered or ALD film isn't made so, and its structure may differ.", "known_errors": "At 34 sites r²SCAN's search was repeated with twice the effort and another seed. Of their 60 forms, 49 kept their energy within 0.05 eV. Seven came out lower, by up to 0.4 eV (about 30% of r²SCAN's gap), and four higher, by up to 0.75. Forms in five compositions were relaxed again in cells eight times as large, in r²SCAN at the lower cutoff and with no new search. Some bare vacancies then gave their electrons to the band, and fell by 0.4 to 1.5 eV (30% of r²SCAN's gap or more), so the small cell can hold forms that a film wouldn't. They were all three neutral ones whose filled level lay within 0.3 eV of the conduction edge, three of 13 from there to 0.7, and seven of nine at +1 within 0.6, but none of 13 deeper forms. With electrons kept at the defect, 39 levels moved by 0.05 eV (root mean square; 4% of that gap), and 81 formation energies by 0.06, but 20 others, in which more than five atoms move over 0.5 Å, by 0.18 (15%). At the same structures, 16 r²SCAN levels differed in VASP by 0.04 eV, and 40 formation energies by 0.07 (root mean squares; 3 and 5% of the gap). From each method's conduction edge, 29 levels lay on average 0.57 eV higher in r²SCAN than in the RPA with G₀W₀'s edge, and 0.40 higher in HSE06 (19 and 14% of G₀W₀'s gap). DD-PBE0's and HISS's differed from the RPA's by 2 and 5% of it (root mean squares), though their gaps are 17% wider. Those tests were made before starts that rearrange the film were added at −1. With about twice the starts, that form's energy then stayed within 0.05 eV at 11 of 16 sites, fell at two, by up to 0.7 eV (about half of r²SCAN's gap), and rose at three, by up to 0.5. In cells eight times as large, 20 forms with two electrons trapped beside one H were relaxed again too. Five of the nine whose filled level lay over r²SCAN's conduction edge or within 0.3 eV of it gave them to the band, but none of 11 deeper ones. With their electrons kept, their levels moved by 0.05 eV (root mean square; 3% of r²SCAN's gap). ", "lab_check": "We found no measured thermodynamic level or formation energy of this defect in an amorphous film, so those and their trends with composition are unchecked. In crystalline ZnO, r²SCAN makes H on an O site a shallow donor, as is observed. Five of hydrogen's harmonic wavenumbers in crystalline ZnO and In₂O₃ were 5.3% from measured ones in r²SCAN (root mean square, with the stretches' anharmonicity taken out), which just misses our bar of 5%. This defect's two were 8% low and 5% high. HSE06's gap of amorphous InGaZnO₄ is 21% under measured ones, and DD-PBE0's and HISS's are 8 to 9% over.", "cell": {"atoms": "In48 Ga12 Zn12 O102", "side_Å": 13.18, "film's_density_g/cm³": 6.37}, "site": "cell 3, site 165 (In3Ga), an O that was chosen at random, apart from its cell's others", "that_O_in_the_perfect_film": {"its_metals_(and_how_many_O_each_has)": "Ga at 1.88 Å (4 O), In at 2.24 Å (6 O), In at 2.27 Å (6 O), In at 2.58 Å (6 O)", "Bader_charge_e": -1.33, "electron's_potential_energy_over_the_mean_at_O_eV": 0.08, "atoms_within_3.5_Å_xyz": "O 0.00 0.00 0.00; Ga 0.33 0.71 -1.71; In 1.65 -1.14 1.01; In -0.45 1.20 1.87; In -1.87 -1.66 0.64; O 0.02 -2.51 1.19; O -2.11 -0.06 1.91; O 1.69 1.89 -1.30; Zn -2.45 1.28 -0.75; O 1.31 0.20 2.69; O -1.52 2.53 0.60; O -0.98 2.05 -1.99; O 2.15 -2.01 -0.86; O 0.51 -0.45 -3.10; O -3.04 -0.63 -0.97; O 1.15 2.77 1.51; In 0.18 3.33 -0.44; O 3.30 0.30 0.77; O -1.49 -2.85 -1.14"}, "cell's_gap_eV": {"r²SCAN": 1.34, "HSE06": 2.36, "DD-PBE0": 3.12, "HISS": 3.26, "HSE06, relaxed": 2.43}, "calculated_static_permittivity_in_the_correction": 14.0, "charges": [{"charge": "+1", "starting_structures": "28", "hydrogen_is": "H on metal", "hydrogen": [{"nearest_O_Å": 2.595, "its_metals": "In at 1.95 Å (5 O), In at 1.96 Å (5 O)", "Bader_charge_e": -0.47}], "from_the_chosen_site_Å": 0.59, "film's_change": {"furthest_move": "Ga by 1.48 Å", "move_over_0.5_Å": "1 Ga, 2 O and 1 Zn", "bonds_broken": "1 Ga–O and 1 Zn–O", "bonds_made": "1 Ga–O and 1 Zn–O"}, "atoms_within_3.5_Å_xyz": "H 0.00 0.00 0.00; In 1.28 -1.30 0.69; In -0.76 1.00 1.50; O 0.95 0.01 2.41; O 1.41 1.75 -1.62; O -0.40 -2.64 0.78; O -2.53 -0.18 1.22; O -1.86 2.26 0.14; O 0.78 2.59 1.15; O 2.95 0.13 0.45; O 1.76 -2.13 -1.22; Ga 2.28 1.47 1.62; Zn -3.02 0.81 -0.62; In -2.40 -2.07 0.31; In -0.18 3.11 -0.87; Ga 0.52 1.32 -3.17", "H's_wavenumbers_cm⁻¹": [1224, 1083, 693], "formation_energy_eV": {"r²SCAN": 2.88, "HSE06": 2.7, "DD-PBE0": 3.03, "HISS": 3.17, "HSE06, relaxed": 2.74}, "of_which_the_images'_correction_in_r²SCAN_eV": 0.08, "a_lower_form_one_hop_away": {"hop": "from H on metal to a hydroxyl", "barrier_in_r²SCAN_eV": 1.6, "formation_energy_eV": {"r²SCAN": 2.63, "HSE06": 2.37, "DD-PBE0": 2.72, "HISS": 3.02, "HSE06, relaxed": 2.41}}, "to_add_for_a_free_energy_eV": {"for its O, against 0.2 bar of O₂": {"100 °C": -0.38}, "for its H, against 0.05 bar of H₂": {"100 °C": 0.3}, "note": "Those two gases can't be in equilibrium together. In H₂, water sets a far lower potential for O, which wasn't calculated."}}, {"charge": "0", "starting_structures": "9, of which 5 gave electrons to the conduction band", "hydrogen_is": "H on metal", "hydrogen": [{"nearest_O_Å": 2.357, "its_metals": "In at 1.86 Å (5 O), In at 1.90 Å (5 O)", "Bader_charge_e": -0.43}], "trapped_electrons": {"of_the_highest_filled_level": "In with 4 O has 19% (and gains 0.33 e), In with 5 O has 16% (and gains 0.26 e)", "closest_of_those_metals": "In–In at 3.32 Å, against 3.72 in the perfect film"}, "from_the_chosen_site_Å": 0.74, "film's_change": {"furthest_move": "O by 2.51 Å", "move_over_0.5_Å": "3 O", "bonds_broken": "2 In–O and 1 Zn–O", "bonds_made": "1 Ga–O and 2 Zn–O"}, "trapped_electrons'_Kohn–Sham_level_eV": {"r²SCAN": -0.08, "HSE06": -0.57, "DD-PBE0": -1.27, "HISS": -1.11, "HSE06, relaxed": -0.61}, "formation_energy_eV": {"r²SCAN": 4.96, "HSE06": 4.68, "DD-PBE0": 4.7, "HISS": 4.98, "HSE06, relaxed": 4.68}}, {"charge": "−1", "starting_structures": "116, of which 85 gave electrons to the conduction band and 1 trapped their charge elsewhere in the film", "hydrogen_is": "H on metal", "hydrogen": [{"nearest_O_Å": 2.535, "its_metals": "Ga at 1.62 Å (3 O), Zn at 2.00 Å (4 O)", "Bader_charge_e": -0.49}], "trapped_electrons": {"of_the_highest_filled_level": "In with 4 O has 16% (and gains 0.55 e), In with 5 O has 16% (and gains 0.57 e)", "closest_of_those_metals": "In–In at 2.79 Å, against 3.26 in the perfect film"}, "from_the_chosen_site_Å": 1.14, "film's_change": {"furthest_move": "O by 1.64 Å", "move_over_0.5_Å": "1 O and 1 Zn", "bonds_broken": "1 In–O, 1 Ga–O and 1 Zn–O", "bonds_made": "1 In–O and 1 Zn–O"}, "atoms_within_3.5_Å_xyz": "H 0.00 0.00 0.00; Ga 0.89 0.81 -1.09; Zn -1.64 0.99 0.57; O -2.40 -0.81 -0.06; O -0.06 2.38 -1.28; In -1.25 -1.89 1.49; O 1.28 -0.40 -2.39; O 2.32 1.60 -0.21; O -1.32 -0.04 2.50; O -0.54 2.38 1.54; O -0.70 -2.91 -0.34; In -1.61 -1.86 -1.85; In 0.57 0.96 2.90; In 2.35 -0.98 1.98; O 0.75 -2.46 1.98; O 2.88 -1.83 0.03; In 1.01 3.31 0.41", "H's_wavenumbers_cm⁻¹": [1694, 774, 680], "trapped_electrons'_Kohn–Sham_level_eV": {"r²SCAN": -0.35, "HSE06": -0.94, "DD-PBE0": -1.64, "HISS": -1.49, "HSE06, relaxed": -1.01}, "formation_energy_eV": {"r²SCAN": 4.73, "HSE06": 4.3, "DD-PBE0": 3.99, "HISS": 4.32, "HSE06, relaxed": 4.25}, "of_which_the_images'_correction_in_r²SCAN_eV": 0.08, "to_add_for_a_free_energy_eV": {"for its O, against 0.2 bar of O₂": {"100 °C": -0.38}, "for its H, against 0.05 bar of H₂": {"100 °C": 0.31}, "note": "Those two gases can't be in equilibrium together. In H₂, water sets a far lower potential for O, which wasn't calculated."}}], "level_(+1/−1)_from_the_conduction_edge_eV": {"r²SCAN": 0.93, "HSE06": 0.8, "DD-PBE0": 0.48, "HISS": 0.58, "HSE06, relaxed": 0.75}, "that_level_with_the_lower_forms_one_hop_away_eV": {"r²SCAN": 1.05, "HSE06": 0.96, "DD-PBE0": 0.64, "HISS": 0.65, "HSE06, relaxed": 0.92}, "stable_charge_at_the_conduction_edge,_before_any_hop": {"r²SCAN": "+1", "HSE06": "+1", "DD-PBE0": "+1", "HISS": "+1", "HSE06, relaxed": "+1"}, "those_methods_agree_on_it": true, "formation_energy_of_this_site's_vacancy_with_no_H,_before_any_settling_elsewhere,_by_charge_eV": {"+2": {"r²SCAN": 2.56, "HSE06": 2.6, "DD-PBE0": 3.28, "HISS": 3.58, "HSE06, relaxed": 2.66}}, "energy_of_filling_it_from_H₂,_for_each_H,_with_electrons_at_the_conduction_edge_eV": {"from charge +2 to +1": {"r²SCAN": 0.32, "HSE06": 0.1, "DD-PBE0": -0.25, "HISS": -0.41, "HSE06, relaxed": 0.08}}, "notes": ["At charge 0, in r²SCAN and HSE06, the highest filled level lies over the conduction edge or within 0.6 eV of it, so in a larger cell the band may take its electrons.", "At charge 0, the program warns of unconfirmed_state in HSE06, DD-PBE0, HISS and relaxed HSE06."], "note_on_the_runs": "A run of rough relaxations has up to four, with the time of all and the steps of the longest.", "run_times": ["rough r²SCAN relaxations of a search, in our DFT code, 20 runs (174 atoms): 46 to 699 s each on 8 vCPUs (AMD EPYC).", "relaxations with a learned potential, and not DFT, 2 runs (174 atoms): 7 to 8 s each on one shared H100.", "rough r²SCAN relaxations of a search, in our DFT code, 39 runs (174 atoms): 130 to 2,639 s each on 4 vCPUs (AMD EPYC, AMD EPYC 9755, Intel Xeon).", "r²SCAN relaxation and single point, in our DFT code, 5 runs (174 atoms): 209 to 1,043 s each on 8 vCPUs (AMD EPYC, AMD EPYC 9755, Intel Xeon).", "single points in HSE06, DD-PBE0, HISS, with the search for lower states, in our DFT code, 3 runs (174 atoms): 45 to 191 s each on one H100.", "HSE06 relaxation and single point, in our DFT code, 3 runs (174 atoms): 24 to 74 s each on one H100.", "single points in HSE06, DD-PBE0, HISS, with the search for lower states, in our DFT code, 2 runs (174 atoms): 44 to 49 s each on one H200.", "HSE06 relaxation and single point, in our DFT code, 2 runs (174 atoms): 23 to 32 s each on one H200.", "r²SCAN force constants by finite differences, in our DFT code, 3 runs (174 atoms): 277 to 305 s each on 8 vCPUs (AMD EPYC, Intel Xeon).", "the molecule O₂ in each method, in our DFT code (2 atoms): 58 s on one H200.", "the molecule H₂ in each method, in our DFT code (2 atoms): 136 s on one H200.", "single points in r²SCAN, HSE06, DD-PBE0, HISS, with the search for lower states, in our DFT code (174 atoms): 149 s on one H200.", "single points in HSE06, with the search for lower states, in our DFT code (174 atoms): 43 s on one H200."]}